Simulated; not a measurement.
{"formula": "CrCo5Pt6", "space_group": "Immm", "property": "magnetocrystalline anisotropy and orbital moments", "method": {"name": "r²SCAN with spin–orbit coupling, in the projected form, by second variation, summed by tetrahedra", "program": "dft", "known_error": "On 20 ferromagnetic metals in our tests, given their measured structures and orders, it had the measured easy direction for 16 and the anisotropy constant within a factor of two for 10, but another order can reverse its sign. r²SCAN has no unique form for spins that can tilt. On 60 random magnets with small cells, in the DFT code but with smearing, older PAW data and coarser k-meshes, the spin–orbit part in its multicollinear form, which we trust less, differed from the projected form's by a median of 21%, and had the other sign for 6. In the projected form, second variation came within 10% of self-consistent runs for 56 of the 58 of those that had both."}, "notes": ["The anisotropy field is 2K/M, the magnetic hardness is √(K/μ₀M²), and the bound on the energy product is for a coercivity as large as that field.", "With so heavy an element, second variation can be a third off a self-consistent result.", "The anisotropy is for 0 K, and includes the dipolar energy. We haven't tested the orbital moments against measurements.", "The remaining notes are on the crystal's structure and ground state.", "r²SCAN puts the magnetic metals Cr, Fe and Co too low in energy beside many of their compounds, so one that has been made can seem unstable, most of all where that element is among its competing phases.", "r²SCAN can give a metal moments that are too large, or that the real one lacks, and can choose the wrong order."], "values": {"anisotropy_constant_MJ_per_m3": 1.53, "anisotropy_energy_meV_per_magnetic_atom": 0.26, "easy_axis": "a", "hard_axis": "b", "direction_is_clear_of_the_k_point_error": true, "anisotropy_field_T": 6.2, "magnetic_hardness_parameter": 2.22, "bound_on_the_energy_product_kJ_per_m3": 78, "spin_magnetisation_T": 0.62, "orbital_moments_μB": {"spins along a": {"Cr": 0.045, "Co1": 0.08, "Co2": 0.078, "Co3": 0.08, "Pt1": 0.075, "Pt2": 0.069}, "spins along c": {"Cr": 0.054, "Co1": 0.077, "Co2": 0.075, "Co3": 0.079, "Pt1": 0.087, "Pt2": 0.064}}}, "structure": {"cell": {"a": 3.808, "b": 7.479, "c": 11.436}, "sites": [["Cr", "2a", 0, 0, 0], ["Co", "2d", 0.5, 0, 0.5], ["Co", "4i", 0, 0, 0.3339], ["Co", "4j", 0.5, 0, 0.1706], ["Pt", "4h", 0, 0.2493, 0.5], ["Pt", "8l", 0, 0.2496, 0.1672]], "relaxed_in": "r²SCAN", "starting_structure": "a calculated one from the Alexandria database"}, "ground_state": {"method": "r²SCAN", "program": "dft", "energy_above_hull_meV_per_atom": 19, "magnetic_order": "ferrimagnetic"}, "notes_on_the_results": {"notes": ["In the calculated order, spins are parallel out to 2.69 Å, and opposed in all of the Co3–Cr pairs at 2.73 Å and in all of the Co1–Cr pairs at 3.74 Å. An element's sites are numbered as they come in the structure. The real crystal's pattern can be another.", "Spin–orbit coupling is added to the collinear state by second variation. In r²SCAN the spin moments within atomic spheres are Cr −3.01, Co1 2.17, Co2 2.20, Co3 2.16, Pt1 0.27, Pt2 0.29 μB. The magnetic atoms are taken to be those of Cr, Co1, Co2 and Co3.", "The easiest direction is a. Spins along c cost 0.260 meV per magnetic atom more, and along b, the hardest, 0.328. The barrier between the first two is K = 1.53 MJ/m³, to within about 0.09 from the k-points and how they are summed.", "In meV per magnetic atom, the energy along c less that along a is made of +0.232 from spin–orbit coupling in second variation with smearing, +0.015 from removing the smearing and +0.012 from the dipolar fields between the atoms (without a sample's shape). Half the change in each element's spin–orbit energy is Cr +0.013, Co +0.002, Pt +0.285. That splits what two elements cause together equally between them, and would add up to the first part if second order were exact.", "Orbital moments are means over a site's atoms, projected on orthogonalised (Löwdin) atomic orbitals, in second variation, and positive where parallel to the atom's spin.", "The dipolar part is summed over the spin density of the run without spin–orbit coupling. It leaves out each atom's field on itself, taking an atom to be all the points that lie nearest to it.", "In its projected form, r²SCAN sees the spin density only along the direction that is being tested, so a tilt of the spins away from that direction has no exchange field.", "The finest k-mesh has 10,125 points. The directions' energies are summed on it by tetrahedra, which have no smearing but converge more slowly with the k-mesh. The density, the spin and orbital moments and the elements' shares have a Gaussian smearing of 0.1 eV. The PAW data and the cutoff, of 627 eV, are the defaults of the DFT code."]}, "run_times": {"this_property": ["r²SCAN single point (12 atoms, 375 k-points, spin-polarised): 40 s on 8 vCPUs (Intel Xeon).", "NumPy and SciPy, dipolar sum over the spin density: 4 s on 8 vCPUs (Intel Xeon).", "r²SCAN single point with force-theorem magnetic anisotropy, continued from the converged state, 2 runs (12 atoms, 375 k-points, spin-polarised): 5.8 min (3,000-point k-mesh for the non-self-consistent bands) and 18 min (10,125-point k-mesh for the non-self-consistent bands) on 8 vCPUs (Intel Xeon).", "Together these used 3.3 vCPU-hours."]}}